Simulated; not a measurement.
{"formula": "TlTa(AsO4)2", "space_group": "P-3m1", "property": "effective masses", "method": {"name": "r²SCAN without spin–orbit coupling or phonons, as the bare bands' conductivity masses, averaged over each edge's carriers at 300 K", "program": "The DFT code and BoltzTraP2 26.3.1", "known_error": "We have no test on bands as narrow as its holes', whose masses depend strongly on the functional, and whose real carriers often hop as small polarons, while in our tests the electrons' masses of 12 semiconductors were 8% off HSE06's."}, "notes": ["A carrier's mass is the harmonic mean over directions.", "The distance to the next band is the least at one k-point, among the states within 0.1 eV of the edge.", "Spin–orbit coupling on its heavy atoms can change the masses markedly.", "Values are capped at 50 mₑ. A heavier mass is only rough, and the interpolation's noise can make it far too light.", "The remaining notes are on the crystal's structure and ground state.", "In a wide-gap oxide of Ti, V, Nb, Ta, Mo or W, the gap in r²SCAN is typically 0 to 15% below the measured edge of absorption, by our tests."], "structure": {"cell": {"a": 5.423, "c": 8.033}, "sites": [["Tl", "1a", 0, 0, 0], ["Ta", "1b", 0, 0, 0.5], ["As", "2d", "1/3", "2/3", 0.2713], ["O", "2d", "1/3", "2/3", 0.0691], ["O", "6i", 0.1675, 0.8325, 0.3555]], "relaxed_in": "r²SCAN", "starting_structure": "a calculated one from the Alexandria database"}, "values": {"electron_mass_mₑ": 0.87, "electron_masses_by_direction_mₑ": {"in the ab plane": 0.58, "along c": "over 50"}, "electron_density_of_states_mass_mₑ": 1.9, "effective_density_of_conduction_states_at_300_K_per_cm3": 6.6e+19, "conduction_bottom_at": "A", "distance_to_the_next_conduction_band_eV": 0.4, "hole_mass_mₑ": 5.9, "hole_masses_by_direction_mₑ": {"in the ab plane": 6.2, "along c": 5.3}, "hole_density_of_states_mass_mₑ": 9.5, "effective_density_of_valence_states_at_300_K_per_cm3": 7.4e+20, "valence_top_at": "L", "distance_to_the_next_valence_band_eV": 0.16}, "ground_state": {"method": "r²SCAN", "program": "dft", "energy_above_hull_meV_per_atom": 38, "magnetic_order": "none"}, "notes_on_the_results": {"notes": ["Electrons, whose edge lies at A: 0.58 mₑ in the ab plane and 480 along c, with a harmonic mean of 0.87. Their density-of-states mass, with all bands and valleys, is 1.90 mₑ. At the edge's own wavevector, the next band lies 0.49 eV higher. Among the states within 0.1 eV of the edge, that vertical distance falls to about 0.40 eV."]}, "run_times": {"this_property": ["r²SCAN single point with band energies (12 atoms, 75 k-points, bands at 38 k-points): 17 s on 4 vCPUs (Intel Xeon).", "r²SCAN single point with band energies, 4 runs (12 atoms, 75 k-points): from 7 s (bands at 140 k-points) to 19 s (bands at 320 k-points) on 16 vCPUs (Intel Xeon), summing to 57 s.", "BoltzTraP2, band interpolation and Boltzmann transport (12 atoms, 6 bands, 360 irreducible k-points): 8 s on 4 vCPUs (Intel Xeon).", "Together these used 17 vCPU-minutes."]}}